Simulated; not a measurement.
{"formula": "Sc4Rh7Sb6", "space_group": "Im-3m", "property": "Mössbauer parameters", "of": {"nucleus": "121Sb"}, "method": {"name": "r²SCAN", "program": "dft", "known_error": "In our tests its isomer shifts missed 16 measured ones by 0.5 mm/s on average, and its quadrupole couplings missed 83 measured ones of various elements, three of them Sb's, by 10% in the median."}, "notes": ["The parameters are for atoms at rest. Velocities are for the γ ray of 37.13 keV. The coupling is eQVzz, for the ground level's tabulated quadrupole moment Q of −543 mb (Stone, IAEA, INDC(NDS)-0833, 2021).", "The isomer shift is against InSb, from the density at the nucleus by a straight line that is fitted to the measured shifts of 16 sites. In our tests that line put InSb itself at +0.47 mm/s, and not at zero. How well it ranks similar crystals hasn't been tested.", "Spin–orbit coupling is left out, which can move the gradients at and beside Sb. In our tests it moved some heavy elements' by next to nothing, and Bi's in Bi₂Se₃ by over half."], "structure": {"cell": {"a": 8.544}, "sites": [["Sc", "8c", 0.25, 0.25, 0.25], ["Rh", "2a", 0, 0, 0], ["Rh", "12d", 0.25, 0, 0.5], ["Sb", "12e", 0.314, 0, 0]], "relaxed_in": "r²SCAN", "starting_structure": "a guess, made by putting other elements into a known structure and scaling its cell"}, "values": {"sites": {"Sb": {"isomer_shift_mm_per_s": 1.8, "quadrupole_coupling_mm_per_s": -2.61, "Vzz_1e21_V_per_m2": 5.96, "asymmetry": 0, "Vzz_axis": "along ⟨100⟩ (towards a neighbouring Rh)"}}}, "ground_state": {"method": "r²SCAN", "program": "dft", "energy_above_hull_meV_per_atom": 26, "magnetic_order": "none"}, "notes_on_the_results": {"notes": ["By Löwdin's projections, Sb's valence shell holds 1.54 s and 3.55 p electrons, of which the p orbital along the axis of Vzz holds 1.12 electrons, and the two across it 1.22 each on average. These counts move charge from anions to cations, so they compare only between sites with like neighbours, and to about 0.03 electron. In our tests an imbalance of under 0.2 electron followed the gradient poorly. In a few test crystals an s electron was worth about −19 mm/s of shift, and a p electron +1."]}, "run_times": {"this_property": ["r²SCAN single point with electric field gradients (17 atoms, 9×9×9 k-mesh): 16 s on 16 vCPUs (Intel Xeon).", "r²SCAN single point with electric field gradients (17 atoms, 7×7×7 k-mesh): 26 s on 4 vCPUs (Intel Xeon).", "r²SCAN single point (17 atoms, 7×7×7 k-mesh): 44 s on 4 vCPUs (Intel Xeon).", "Together these used 8.9 vCPU-minutes."]}}